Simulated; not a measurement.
{"formula": "Cr3Co3B4", "space_group": "Amm2", "property": "magnetic moments under pressure", "method": {"name": "r²SCAN, from cells of slightly less and more volume with the shape and atoms relaxed, at 0 K", "program": "dft", "known_error": "In our tests of r²SCAN on three strongly magnetic metals, the net moment's fall with pressure was within 12% of the measured one in two of them, but three times too small in YFe₂, and in 29 crystals whose d ln m/d ln V was 1 or more, another meta-GGA found no magnetic order in half, and typically differed by a factor of two in the rest."}, "notes": ["The remaining notes are on the crystal's structure and ground state.", "r²SCAN puts the magnetic metals Cr, Fe and Co too low in energy beside many of their compounds, so one that has been made can seem unstable, most of all where that element is among its competing phases.", "r²SCAN can give a metal moments that are too large, or that the real one lacks, and can choose the wrong order."], "caution": "Some of these results are doubtful; see the notes after them.", "values": {"log_moment_slope_with_log_volume": null, "hydrostatic_bulk_modulus_GPa": null}, "structure": {"cell": {"a": 3.16, "b": 7.512, "c": 7.336}, "sites": [["Cr", "2a", 0, 0, 0], ["Cr", "4d", 0, 0.1769, 0.3301], ["Co", "2a", 0, 0, 0.6504], ["Co", "4e", 0.5, 0.2476, 0.0781], ["B", "2b", 0.5, 0, 0.2115], ["B", "2b", 0.5, 0, 0.4587], ["B", "4e", 0.5, 0.1177, 0.8223]], "relaxed_in": "r²SCAN", "starting_structure": "a calculated one, made by putting other elements into a structure from the Materials Project or the Crystallography Open Database and relaxing it with the learned potential PET-OMat"}, "ground_state": {"method": "r²SCAN", "program": "dft", "energy_above_hull_meV_per_atom": 60, "magnetic_order": "ferrimagnetic", "kind_of_order_is_decided_in_this_method": false}, "notes_on_the_results": {"notes": ["Under pressure the cell's shape doesn't follow smoothly, so the numbers that follow may be far off, and don't count as results. With 2% less and more volume (steps of 0.02 in ln V), and the shape and atoms relaxed, in the same magnetic order, the pressure changes by +5.39 and −4.89 GPa, which is a bulk modulus of 257 GPa. Each 1% of volume changes a by 0.26%, b by 0.30% and c by 0.45%. The integral of the spin density's size, which is 0.78 μB per atom, changes by −4.95% when squeezed and by +5.96% when stretched, so d ln m/d ln V is 2.73. The net moment changes by −0.009 and +0.255 μB per formula unit.", "The remaining notes are on the crystal's structure and ground state.", "The magnetic order is undecided, since the lowest states are too close to rank with confidence."]}, "run_times": {"this_property": ["r²SCAN relaxation in a fixed cell, 8 runs (10 atoms, 1,000 k-points, spin-polarised): from 44 s (3 steps) to 78 s (4 steps) on 16 vCPUs (AMD EPYC), summing to 8.0 min."]}}